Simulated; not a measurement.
{"formula": "Na2ZnGe2Se6", "space_group": "I4/mcm", "property": "relaxed structure and ground state", "method": {"name": "r²SCAN+rVV10", "program": "dft", "in_general": "The crystal is relaxed with density functional theory in a plane-wave PAW code, using r²SCAN+rVV10, with spin. That is r²SCAN, a meta-GGA functional, with the nonlocal rVV10 term for dispersion forces. DFT starts from a learned potential's guess (PET-MAD or PET-OMat) where that lies near the starting structure, and from the starting structure too where the guess goes far. A few collinear magnetic orders are tried wherever a moment survives, and the relaxation keeps the starting symmetry unless such an order lowers it. All this is at 0 K, for perfectly ordered crystals, without zero-point energy, spin–orbit coupling or a Hubbard U."}, "values": {"volume_Å3_per_atom": 25.52, "density_g_per_cm3": 4.32, "formation_energy_eV_per_atom": -0.721, "cohesive_energy_eV_per_atom": 3.29, "band_gap_eV": 1.62, "least_direct_gap_eV": 1.74, "magnetic_order": "none"}, "structure": {"cell": {"a": 7.745, "c": 18.72}, "sites": [["Na", "8f", 0, 0, 0.1163], ["Zn", "4b", 0, 0.5, 0.25], ["Ge", "8g", 0, 0.5, 0.0857], ["Se", "8h", 0.164, 0.664, 0], ["Se", "16l", 0.1691, 0.6691, 0.3379]], "relaxed_in": "r²SCAN+rVV10", "starting_structure": "a measured one from the Crystallography Open Database", "before_relaxation": {"space_group": "I4/mcm", "cell": {"a": 7.757, "c": 18.734}, "sites": [["Na", "8f", 0, 0, 0.1171], ["Zn", "4b", 0, 0.5, 0.25], ["Ge", "8g", 0, 0.5, 0.0853], ["Se", "8h", 0.1623, 0.6623, 0], ["Se", "16l", 0.1683, 0.6683, 0.3386]]}}, "measured": ["Measured at an unlisted temperature: a = 7.757 Å and c = 18.734 Å (Zhou et al., Dalton Transactions, 2016; COD 7038847). The relaxed volume is 0.4% smaller. In the measured cell, the relaxed fractional coordinates put every atom within 0.02 Å of its measured place."], "notes_on_the_results": {"notes": ["Relaxed Na₂ZnGe₂Se₆: space group I4/mcm, 22 atoms in the primitive cell, 25.52 Å³ per atom, 4.32 g/cm³", "Neighbours: Na has 8 Se (4 at 3.00 and 4 at 3.62 Å). Zn has 4 Se at 2.48 Å [ZnSe₄ tetrahedron, angles 97 to 116°]. Ge has 4 Se (2 at 2.34 and 2 at 2.41 Å) [GeSe₄ tetrahedron, angles 96 to 114°]. Se1 has 2 Ge at 2.41 Å (84° apart) and 4 Na at 3.62 Å. Se2 has 1 Ge at 2.34 Å, 1 Zn at 2.48 Å (Ge–Se–Zn 79°) and 2 Na at 3.00 Å. The shortest Zn–Ge distance is 3.08 Å, Ge–Ge 3.21 Å and Na–Ge 3.91 Å.", "Formation energy: −0.721 eV per atom, from bcc Na (space group Im-3m), hcp Zn (space group P6_3/mmc), Ge (space group Fd-3m) and trigonal Se (space group P3_121).", "Magnetism: no moments survive from a start with parallel spins.", "Band gap (r²SCAN+rVV10): 1.62 eV, indirect, from a point near k = (0.22, 0.22, 0) to the zone-boundary point k = (0, 0, 1). The least direct gap is 1.74 eV, at the zone-boundary point k = (0, 0, 1). Here k is in the reciprocal axes of the conventional cell."]}, "run_times": {"this_calculation": ["r²SCAN+rVV10 single point (22 atoms, 16 k-points, spin-polarised): 17 s on 4 vCPUs (AMD EPYC).", "r²SCAN+rVV10 single point (22 atoms, 75 k-points): 10 s on 16 vCPUs (AMD EPYC).", "r²SCAN+rVV10 relaxation (22 atoms, 16 k-points, 7 steps): 11 s on 16 vCPUs (AMD EPYC).", "r²SCAN+rVV10 single point with band energies, 2 runs (22 atoms, 3×3×3 k-mesh): 10 s (bands at 41 k-points) and 18 s (bands at 17 k-points) on 16 vCPUs.", "Together these used 14 vCPU-minutes."]}}